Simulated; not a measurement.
{"formula": "Hf3ZrS8", "space_group": "R-3m", "property": "point defect", "of": {"defect": "F on S's site", "site": ["S", "18h", 0.1653, 0.8347, 0.0868]}, "method": {"name": "r²SCAN+rVV10 supercell at one k-point, searched from several starting structures in PBEsol, corrected for its size, and set against HSE06's band edges", "program": "VASP 6.6.1, with our DFT code for the band edges and the permittivity, and pydefect 0.10.1 for the correction"}, "notes": ["Only the nearest neighbours are listed, so longer bonds may be left out.", "The remaining notes are on the crystal's structure and ground state.", "The gap in r²SCAN+rVV10 is typically 20 to 30% too narrow, by our tests."], "caution": "Some of these results are doubtful; see the notes after them.", "structure": {"cell": {"a": 7.289, "c": 18.011}, "sites": [["Hf", "9d", 0.5, 0, 0.5], ["Zr", "3b", 0, 0, 0.5], ["S", "6c", 0, 0, 0.2463], ["S", "18h", 0.1653, 0.8347, 0.0868]], "relaxed_in": "r²SCAN+rVV10", "starting_structure": "a calculated one from the Alexandria database"}, "values": {"host_band_gap_eV": 1.7, "stable_charges": [1, 0], "transition_levels": [{"charges": "+1/0", "above_valence_band_eV": 1.68, "below_conduction_band_eV": 0.02, "kind": "shallow donor"}], "formation_energy_with_fermi_level_at_valence_band_top_eV": {"+1": -0.59, "0": 1.09}, "formation_energy_with_fermi_level_in_mid_gap_eV": 0.26, "growth_for_these_energies": {"favours_the_defect": "most", "chemical_potentials_from_elements_at_0_K_eV": {"F": -4.44, "S": -1.3}, "in_equilibrium_with": ["the phases into which the crystal would decompose, in its place", "solid HfS₂ from the Materials Project", "solid ZrS₂ from the Materials Project", "solid HfF₄ (structure by analogy)", "solid Zr₅S₈ (structure by analogy)"]}}, "ground_state": {"method": "r²SCAN+rVV10", "program": "our DFT code", "energy_above_hull_meV_per_atom": 8, "magnetic_order": "none"}, "notes_on_the_results": {"notes": ["Charges from +1 to −1 were calculated, in a supercell of 48 atoms whose images lie 10.3 Å apart. There, at one mean-value k-point, away from Γ, VASP relaxed nine defect structures with PBEsol, and then, with r²SCAN+rVV10, the best at each charge that the defect held. A relaxation stops, often at its first step in the second functional, once it is predicted to gain under 4 meV more in the first or 8 meV in the second, and that gain is counted. One that runs out of steps may have up to 50 meV left. The size correction (after Kumagai and Oba) uses a static permittivity of 5 to 38 by axis. Of two sites it is on the one that is lowest at a charge of +1, by 0.04 eV in PBEsol. Its other charges were started only there, and on another site its levels may differ.", "Aligned by the mean electrostatic potential, HSE06's valence-band top lies 0.31 eV below r²SCAN+rVV10's, and its conduction-band bottom 0.18 eV above r²SCAN+rVV10's, whose gap is 1.21 eV with the supercell's settings. These values leave out spin–orbit coupling, which hardly changes the ground state's gap. Unless it is said below, a deep level stays put while those edges move, so its depth changes by that edge's shift.", "The level (+1/0) is shallow: no deeper state of its electron was found by a search that began in PBEsol, and a hydrogen-like model with a calculated band mass of 0.6 free-electron masses binds it by roughly 0.022 eV.", "At a charge of +1, it has 2 Hf at 2.29 Å and 1 Zr at 2.41 Å, where S had 2 Hf at 2.54 Å and 1 Zr at 2.56 Å, and lies 0.7 Å off the site.", "These energies put the crystal 8 meV per atom above its competing phases of other formulas, which is within the functional's error, so it is taken as level with them, which narrows the chemical potentials' range or fixes them.", "At a charge of −1 the extra electrons spread widely from each of the search's usual starting structures that settled in PBEsol, whose conduction band lies too low. So three distorted starting structures were relaxed again at a k-point where that band lies 0.27 eV higher. None gave a settled structure with those electrons localised in the gap. A DX centre isn't ruled out.", "F₂ is taken as no richer than at 1000 K and 1 bar, and all else is at 0 K. With the Fermi level less than 0.59 eV above the valence-band top its energy is below zero, so it would form until it had pushed the Fermi level back."], "on_the_method": {"known_error": "Twenty donors' levels were 0.15 eV from measured ones on average, but the seven deeper than 0.1 eV were 0.4 off and the worst 1.4; formation energies were 0.5 eV off for Schottky and Frenkel pairs, nearly all in halides, and a like calculation of neutral oxygen vacancies was 0.8 eV off."}}, "run_times": {"this_property": ["Our DFT code, r²SCAN single point, 2 runs (12 atoms): 9 s (50 k-points) and 12 s (5×5×5 k-mesh) on 4 vCPUs (AMD EPYC).", "Our DFT code, r²SCAN single point with band energies, 2 runs (12 atoms, 50 k-points): 11 s (bands at 11 k-points) and 16 s (bands at 33 k-points) on 4 vCPUs (AMD EPYC).", "Our DFT code, HSE06 single point with band energies (12 atoms, 4×4×4 k-mesh, bands at 1 k-point): 67 s on 16 vCPUs (AMD EPYC).", "Our DFT code, r²SCAN single point with band energies (12 atoms, 4×4×4 k-mesh, bands at 4 k-points): 7 s on 4 vCPUs (AMD EPYC).", "Our DFT code, r²SCAN DFPT Γ-point phonons, permittivity and Born charges with their ground state (12 atoms, 108 k-points, 6×6×6 k-mesh for the density and further k-points of its own for the field's response): 78 s on 16 vCPUs (AMD EPYC).", "pydefect, finite-size charge corrections, 8 runs: 2 to 3 s each on 4 vCPUs (AMD EPYC), summing to 21 s.", "Its runs, timed or not, include those on the perfect crystal, and any on an element, but not those behind its hull of competing phases."]}}